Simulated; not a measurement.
{"formula": "MgCdO2", "space_group": "R3m", "property": "point defect", "of": {"defect": "interstitial H"}, "method": {"name": "DD-RSH-CAM supercell at one k-point, with the atoms held where r²SCAN left them after a search in PBEsol, and corrected for its size", "program": "VASP 6.6.1, with our DFT code for the band gap and the permittivities, and pydefect 0.10.1 for the correction", "known_error": "Hydrogen's levels were 0.13 eV from measured ones on average in eight semiconductors."}, "notes": ["Charges from +1 to −1 were calculated, in a supercell of 64 atoms whose images lie 9.6 Å apart. There, at one mean-value k-point, away from Γ, VASP relaxed twelve defect structures with PBEsol, and then, with r²SCAN, the best at each charge that the defect held. A relaxation stops, often at its first step in the second functional, once it is predicted to gain under 4 meV more in the first or 8 meV in the second, and that gain is counted. One that runs out of steps may have up to 50 meV left. The size correction (after Kumagai and Oba) uses a static permittivity of 7.1 to 8.0 by axis.", "VASP then ran DD-RSH-CAM on four of the defect's structures and on the perfect cell, with the atoms held. Those are the states that were stable in r²SCAN or might become so, and the hybrid hasn't tested any other charge. The valence-band top is the perfect cell's highest level, moved by r²SCAN's step from its k-point to the true top, and the gap of 3.5 eV is DD-RSH-CAM's by our DFT code. DD-RSH-CAM's share of exact exchange falls from 100% at short range to 25% at long range, which is the inverse of the crystal's electronic permittivity, and is half way between at 0.4 Å.", "Only its likeliest places were calculated, so a lower one may have been missed. Only the nearest neighbours are listed, so longer bonds may be left out.", "The remaining notes are on the crystal's structure and ground state.", "The gap of an oxide of Zn, Cd, In or tetravalent Sn in r²SCAN is often half the real one."], "caution": "Some of these results are doubtful; see the notes after them.", "values": {"host_band_gap_eV": 3.45, "stable_charges": [1, 0], "transition_levels": [{"charges": "+1/0", "above_valence_band_eV": 3.4, "below_conduction_band_eV": 0.06, "kind": "shallow donor"}]}, "structure": {"cell": {"a": 3.37, "c": 17.02}, "sites": [["Mg", "3a", 0, 0, 0], ["Cd", "3a", 0, 0, 0.4965], ["O", "3a", 0, 0, 0.3676], ["O", "3a", 0, 0, 0.8858]], "relaxed_in": "r²SCAN", "starting_structure": "a calculated one from the Alexandria database"}, "ground_state": {"method": "r²SCAN", "program": "our DFT code", "energy_above_hull_meV_per_atom": 153, "magnetic_order": "none"}, "notes_on_the_results": {"notes": ["As the Fermi level rises through the gap, the defect's charge goes from +1 to 0. (+1/0) is shallow: no deeper state of its electron was found, and a hydrogen-like model with a calculated band mass of 0.26 free-electron masses binds it by roughly 0.059 eV. No negative state was found to be stable in the gap (though the crossing (+1/−1) lies only 0.50 eV inside the conduction band).", "Counting from the valence-band top, the study from r²SCAN's energies, in HSE06's gap of 2.2 eV, has (+1/0) shallow, about 0.059 eV from the conduction-band bottom by a hydrogen-like model.", "At a charge of +1, it has 1 O at 0.99 Å.", "These further numbers aren't settled. Another state at a charge of 0 isn't counted, since some of the charge is in a band. If it is counted, then by DD-RSH-CAM's own states, at +1, 0 and −1, (+1/0) lies 0.04 eV below the conduction-band bottom. The energy of so spread an electron depends on the cell. At its one k-point, the perfect crystal's lowest empty level lies 0.74 eV above the conduction-band bottom, and the electron gains up to 0.46 eV by exchange with itself.", "A shallow level's depth isn't the hybrid's own, since the model takes its mass and permittivity from the study in r²SCAN. In our tests on nine oxides of Zn, Cd or main-group metals, DD-RSH-CAM's gap was always wider than the measured one, by 0.7 eV on average. So this gap may be too wide, and levels may lie nearer one edge or both than is given.", "The remaining notes are on the crystal's structure and ground state.", "Another structure of this formula, one from OQMD in space group R-3m, lies 95 meV per atom below the crystal."]}, "run_times": {"this_property": ["Our DFT code, r²SCAN DFPT permittivity and Born charges with their ground state (4 atoms, 500 k-points, further k-points of its own for the field's response): 63 s on 4 vCPUs (Intel Xeon).", "Our DFT code, RPA@r²SCAN dielectric matrix at one q-point with its ground state (4 atoms, 16 k-points, 501 empty bands, 150 eV screening cutoff): 8 s on 4 vCPUs (Intel Xeon).", "Our DFT code, DD-RSH-CAM single point (4 atoms, 256 k-points): 17 s on 16 vCPUs (Intel Xeon).", "Our DFT code, r²SCAN single point (4 atoms, 196 k-points): 5 s on 4 vCPUs (Intel Xeon).", "Our DFT code, HSE06 single point (4 atoms, 256 k-points): 11 s on 16 vCPUs (Intel Xeon).", "Our DFT code, r²SCAN single point with band energies (4 atoms, 432 k-points, bands at 4 k-points): 5 s on 4 vCPUs (Intel Xeon).", "Our DFT code, r²SCAN DFPT Γ-point phonons, permittivity and Born charges with their ground state (4 atoms, 500 k-points, further k-points of its own for the field's response): 18 s on 16 vCPUs (Intel Xeon).", "pydefect, finite-size charge corrections, 14 runs: 2 to 4 s each on 4 vCPUs, summing to 40 s.", "Its runs, timed or not, include those on the perfect crystal, and the semilocal search for the defect's structures."]}}